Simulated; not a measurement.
{"formula": "KTl2NbO4", "space_group": "Pmn2_1", "property": "Bader charges", "method": {"name": "r²SCAN+rVV10, with Bader's analysis of the density", "program": "our DFT code", "known_error": "In our tests on over 100 crystals, our DFT code's and VASP's mean charges of an element differed by 0.01 e in the median, and by about 0.3 e at most, in perchlorates, where our DFT code's match a calculation with all the electrons."}, "notes": ["A Bader charge is not an oxidation state: in a salt it's usually smaller, and in an alloy it also counts how the atoms share the space.", "Our own script averages the atoms' charges, and gives any maximum of the density on a bond between two like atoms of a non-metal or metalloid to those atoms.", "The values leave out spin–orbit coupling.", "The remaining notes are on the crystal's structure and ground state.", "The gap in r²SCAN+rVV10 is typically 20 to 30% too narrow, by our tests.", "With spin–orbit coupling a gap in r²SCAN+rVV10 is usually too narrow, so it needn't be nearer the real one than the gap without."], "structure": {"cell": {"a": 7.912, "b": 7.622, "c": 5.712}, "sites": [["K", "2a", 0, 0.1684, 0], ["Tl", "4b", 0.2601, 0.3392, 0.5018], ["Nb", "2a", 0, 0.8966, 0.4921], ["O", "2a", 0, 0.1418, 0.5216], ["O", "2a", 0, 0.8399, 0.174], ["O", "4b", 0.189, 0.8086, 0.6366]], "relaxed_in": "r²SCAN+rVV10", "starting_structure": "a calculated one from the Alexandria database"}, "values": {"mean_charges_e": {"K": 0.85, "Tl": 0.69, "Nb": 2.64, "O": -1.22}, "mean_basin_volumes_Å3": {"K": 20.2, "Tl": 34.2, "Nb": 12.0, "O": 17.9}}, "ground_state": {"method": "r²SCAN+rVV10", "program": "our DFT code", "energy_above_hull_meV_per_atom": 93, "magnetic_order": "none"}, "run_times": {"this_property": ["Our DFT code, r²SCAN+rVV10 single point with Bader charges (16 atoms, 120 k-points): 17 s on 16 vCPUs (Intel Xeon)."]}}